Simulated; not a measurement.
{"formula": "Cr4ZnAlC2", "space_group": "P-6m2", "property": "orbital make-up of the electronic states", "method": {"name": "r²SCAN, with Löwdin's projections of the states", "program": "our DFT code", "known_error": "In our tests on 61 crystals, our DFT code and VASP agreed within 0.05 eV on a centre and 1 point on a share nine times in ten, but another choice of orbitals often changes a share by 10 to 60% of itself, and typically moves a centre by 0.1 eV, or by 0.3 for an early metal's d and 0.7 for a metal's p."}, "notes": ["Our DFT code projects the states on free atoms' orbitals, made orthogonal by Löwdin's method, and our own script averages over energy, so counts and shares are approximate.", "A shell's centre is the mean energy of the middle 80% of its filled states, over all its element's atoms, and its marks are the means around their 10% and 90% points. Its count includes its share of the bonds, so a formally empty shell has one too.", "In our tests against measurement (in arXiv:1505.05245 and arXiv:2007.11150), r²SCAN put the d states of Zn and Cd 1.6 to 3.2 eV too high.", "Energies are from the Fermi level, and states are counted down to −17 eV. A shell may have gaps between its marks, so its centre is a mean and needn't be a level. Weight in a distant band can pull a mark far out, and the centre too.", "Densities of states are of both spins, and are converged to about 5%, except beside narrow peaks and in dips. Those at the Fermi level are averaged over about 0.1 eV, so beside a steep edge they take in its tail.", "The rest of the states lies in shells that aren't named, such as most elements' outer s, or in no orbital, as between the atoms. Most metals' empty p shells aren't projected on, so their neighbours' counts and shares take in part of that weight.", "The remaining notes are on the crystal's structure and ground state.", "r²SCAN puts the magnetic metals Cr, Fe and Co too low in energy beside many of their compounds, so one that has been made can seem unstable, most of all where that element is among its competing phases.", "r²SCAN can give a metal moments that are too large, or that the real one lacks, and can choose the wrong order."], "caution": "The crystal's structure or ground state is in some doubt; see the notes after the results.", "values": {"filled_shells": {"Cr 3d": {"electrons_per_atom": 5.1, "centre_eV": -2.57, "lower_mark_eV": -6.4, "upper_mark_eV": -0.5}, "Zn 3d": {"electrons_per_atom": 10.0, "centre_eV": -7.25, "lower_mark_eV": -7.6, "upper_mark_eV": -6.8}, "Al 3p": {"electrons_per_atom": 2.2, "centre_eV": -3.77, "lower_mark_eV": -7.7, "upper_mark_eV": -1.5}, "C 2p": {"electrons_per_atom": 3.2, "centre_eV": -4.94, "lower_mark_eV": -6.7, "upper_mark_eV": -2.8}}, "states_at_the_fermi_level_per_eV_per_atom": 0.49, "mean_states_per_eV_per_atom_in_ranges_from_the_fermi_level": {"−1.5 to 0 eV": 0.65, "−0.3 to 0 eV": 0.52, "0 to 0.3 eV": 0.45, "0 to 1.5 eV": 0.72}, "shares_at_the_fermi_level_percent": {"Cr 3d": 88, "C 2p": 5, "Al 3p": 2, "the rest": 5}, "states_at_the_fermi_level_per_eV_per_atom_of_its_element": {"Cr 3d": 0.85, "Zn 3d": 0.01, "Al 3p": 0.074, "C 2p": 0.097}}, "structure": {"cell": {"a": 2.849, "c": 12.833}, "sites": [["Cr", "2g", 0, 0, 0.3361], ["Cr", "2h", "1/3", "2/3", 0.1653], ["Zn", "1a", 0, 0, 0], ["Al", "1d", "1/3", "2/3", 0.5], ["C", "2i", "2/3", "1/3", 0.2503]], "relaxed_in": "r²SCAN", "starting_structure": "a calculated one, made by putting other elements into a structure from the Materials Project or the Crystallography Open Database and relaxing it with the learned potential PET-OMat"}, "ground_state": {"method": "r²SCAN", "program": "our DFT code", "energy_above_hull_meV_per_atom": 38, "magnetic_order": "antiferromagnetic"}, "notes_on_the_results": {"notes": ["Within 1.5 eV of the Fermi level the density of states, per eV and atom and averaged over about 0.1 eV, is highest (0.92) at +0.75 eV. Within 1.5 eV of the Fermi level it is lowest (0.44) at +0.20 eV.", "The remaining notes are on the crystal's structure and ground state.", "In its magnetic order, a distortion strains the crystal by up to 0.4% and shifts atoms by up to 0.04 Å, which is averaged out in the structure that is given."]}, "run_times": {"this_property": ["Our DFT code, r²SCAN single point with density of states (16 atoms, 13×13×13 k-mesh, 23×23×23 k-mesh for the density of states, spin-polarised): 7.1 min on 16 vCPUs (AMD EPYC)."]}}